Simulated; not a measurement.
{"formula": "CuInTe2", "space_group": "P-4m2", "property": "Seebeck coefficient against doping and temperature", "of": {"carriers": "electrons"}, "method": {"name": "Boltzmann equation at a constant relaxation time, on r²SCAN's bands with spin–orbit coupling and without rVV10", "program": "The DFT code and BoltzTraP2 26.3.1", "known_error": "In our tests on 18 doped crystals with gaps under 1 eV in r²SCAN, it missed 76 measured coefficients by 24 μV/K in the median, and nine in ten by under 100."}, "notes": ["BoltzTraP2 interpolated the bands from 203 k-points that symmetry leaves distinct, and misses further points near the edges by about 1 meV.", "The undoped values hang on the gap, and the coefficient above all on the assumption that electrons and holes have the same relaxation time. At 300 K they hold only for a perfect crystal, since a real one's defects can outnumber so few carriers.", "Each mass is that of one parabolic band with as many electrons and the same conductivity or Seebeck coefficient. Those are of the electrons alone, and count the undoped crystal's own among them.", "The values without an axis are for grains of all orientations side by side.", "While one sign of carrier conducts, the coefficient depends on how the relaxation time changes with energy, and not on its length. The second set of values has scattering in proportion to the density of states, which in doped crystals missed measurements by more, nearly always falling short, and sometimes had the wrong sign.", "Doping only moves the Fermi level in the static crystal's bands, which is crude at 10²¹ per cm³. Phonon drag and polarons are left out, and whether the crystal can be so doped or so heated isn't calculated.", "The remaining notes are on the crystal's structure and ground state.", "The ground state's two gaps alone don't show whether spin–orbit coupling has inverted the bands.", "r²SCAN+rVV10 puts Cu's and Ag's filled d levels too high, so such a compound's gap is typically 0.6 to 1.1 eV too narrow, and can close.", "With spin–orbit coupling a gap in r²SCAN+rVV10 is usually too narrow, unless the bands are inverted, so it needn't be nearer the real one than the gap without."], "caution": "Some of these results are doubtful; see the notes after them.", "values": {"net_doping_per_cm3": [1e+18, 1e+19, 1e+20, 1e+21], "seebeck_coefficient_microvolt_per_K": {"300 K": [-310, -151, -48, null], "600 K": [-189, -223, -94, null], "900 K": [-125, -179, -136, null]}, "seebeck_coefficient_with_scattering_by_density_of_states_microvolt_per_K": {"300 K": [-143, -65, -18, null], "600 K": [-185, -130, -39, null], "900 K": [-154, -146, -62, null]}, "seebeck_coefficient_by_axis_microvolt_per_K": {"a": {"300 K": [-312, -152, -49, null], "600 K": [-195, -225, -95, null], "900 K": [-131, -183, -137, null]}, "c": {"300 K": [-307, -148, -47, null], "600 K": [-176, -219, -93, null], "900 K": [-113, -170, -134, null]}}, "conductivity_over_relaxation_time_1e18_per_ohm_m_s": {"300 K": [0.2, 1.7, 13, null], "600 K": [0.57, 1.6, 13, null], "900 K": [1.9, 2.5, 12, null]}, "conductivity_over_relaxation_time_by_axis_1e18_per_ohm_m_s": {"a": {"300 K": [0.2, 1.7, 14, null], "600 K": [0.58, 1.7, 13, null], "900 K": [1.9, 2.5, 12, null]}, "c": {"300 K": [0.2, 1.7, 12, null], "600 K": [0.56, 1.6, 12, null], "900 K": [1.9, 2.4, 11, null]}}, "undoped_seebeck_coefficient_microvolt_per_K": {"300 K": -254, "600 K": -149, "900 K": -116}, "undoped_seebeck_coefficient_with_scattering_by_density_of_states_microvolt_per_K": {"300 K": -315, "600 K": -189, "900 K": -154}, "undoped_seebeck_coefficient_by_axis_microvolt_per_K": {"a": {"300 K": -262, "600 K": -157, "900 K": -122}, "c": {"300 K": -239, "600 K": -134, "900 K": -103}}, "undoped_conductivity_over_relaxation_time_1e18_per_ohm_m_s": {"300 K": 0.023, "600 K": 0.51, "900 K": 1.9}, "undoped_conductivity_over_relaxation_time_by_axis_1e18_per_ohm_m_s": {"a": {"300 K": 0.023, "600 K": 0.52, "900 K": 1.9}, "c": {"300 K": 0.023, "600 K": 0.5, "900 K": 1.8}}, "undoped_carriers_of_each_sign_per_cm3": {"300 K": 8.6e+16, "600 K": 2.4e+18, "900 K": 1e+19}, "fermi_level_above_the_conduction_band_bottom_eV": {"300 K": [-0.01, 0.07, 0.25, null], "600 K": [-0.04, 0.03, 0.24, null], "900 K": [-0.03, 0.01, 0.21, null]}, "conductivity_mass_in_electron_masses": {"300 K": [0.14, 0.16, 0.21, null], "600 K": [0.18, 0.18, 0.22, null], "900 K": [0.2, 0.21, 0.24, null]}, "seebeck_mass_in_electron_masses": {"300 K": [0.24, 0.29, 0.35, null], "600 K": [0.3, 0.31, 0.36, null], "900 K": [0.34, 0.34, 0.39, null]}, "highest_power_factor_over_relaxation_time_1e10_W_per_m_K2_s": {"300 K": 4.0, "600 K": 12, "900 K": 26}, "doping_at_that_power_factor_per_cm3": {"300 K": 2e+19, "600 K": 4e+20, "900 K": 5e+20}, "seebeck_coefficient_at_that_power_factor_microvolt_per_K": {"300 K": -124, "600 K": -53, "900 K": -78}, "with_a_coefficient_of_at_least_100_microvolt_per_K": {"highest_power_factor_over_relaxation_time_1e10_W_per_m_K2_s": {"600 K": 12, "900 K": 24}, "doping_at_that_power_factor_per_cm3": {"600 K": 6e+19, "900 K": 2e+20}, "seebeck_coefficient_at_that_power_factor_microvolt_per_K": {"600 K": -121, "900 K": -101}}, "gap_of_these_bands_eV": 0.19}, "structure": {"cell": {"a": 4.39, "c": 6.194}, "sites": [["Cu", "1a", 0, 0, 0], ["In", "1c", 0.5, 0.5, 0.5], ["Te", "2g", 0, 0.5, 0.217]], "relaxed_in": "r²SCAN+rVV10", "starting_structure": "a calculated one from the Materials Project"}, "ground_state": {"method": "r²SCAN+rVV10", "program": "dft", "energy_above_hull_meV_per_atom": 0, "magnetic_order": "none"}, "notes_on_the_results": {"notes": ["The undoped crystal's own electrons and holes change the coefficient by 10 μV/K or more up to 10¹⁹ per cm³ at 600 K and up to 10¹⁹ at 900 K, and the second set's often at heavier doping and lower temperature too. Those values hang on the gap, and on giving electrons and holes the same relaxation time. r²SCAN usually makes a gap too narrow. HSE06 gives these bands a gap of 0.63 eV.", "The bands have a gap of 0.19 eV, against a gap of 0.36 eV without spin–orbit coupling.", "Within 0.3 eV of their bottom, the conduction bands have minima at Γ (one valley) and at R (2 valleys, 0.04 eV higher). Valleys with a barrier of under 15 meV between them count as one.", "A null Seebeck coefficient at one doping is where the Fermi level would lie over 0.5 eV beyond the gap, which wasn't calculated.", "The highest power factor is sought among the dopings of 10¹⁷ to 10²¹ per cm³ that give the coefficient the carriers' own sign, and leave the Fermi level within 0.5 eV of the gap. At 600 and 900 K it is still rising at one of those limits. At 600 and 900 K its coefficient is under 100 μV/K in size, so the carriers' own conduction of heat would leave a poor thermoelectric."]}, "run_times": {"this_property": ["r²SCAN single point, 2 runs (4 atoms): 5 s (72 k-points) and 8 s (288 k-points) on 4 vCPUs (AMD EPYC).", "r²SCAN single point with band energies, 3 runs (4 atoms, 245 k-points): from 6 s (bands at 3 k-points) to 13 s (bands at 100 k-points) on 4 vCPUs (AMD EPYC), summing to 26 s.", "r²SCAN+SOC single point with band energies, 2 runs (4 atoms, 150 k-points): 19 s (bands at 42 k-points) and 20 s (bands at 35 k-points) on 4 vCPUs (AMD EPYC).", "r²SCAN+SOC single point with band energies, 2 runs (4 atoms, 150 k-points): 12 s (bands at 86 k-points) and 12 s (bands at 76 k-points) on 16 vCPUs (AMD EPYC).", "BoltzTraP2, band interpolation and Boltzmann transport (4 atoms, 8 bands, 203 irreducible k-points): 14 s on 4 vCPUs (AMD EPYC).", "BoltzTraP2, band interpolation and search for valleys (4 atoms, 8 bands, 203 irreducible k-points): 13 s on 4 vCPUs (AMD EPYC).", "Together these used 13 vCPU-minutes."]}}